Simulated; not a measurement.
{"formula": "Mg2SnSiAs4", "space_group": "I-4", "property": "point defect", "of": {"defect": "Sb on Sn's site"}, "method": {"name": "HSE06 supercell at one k-point, with the atoms held where r²SCAN+rVV10 left them after a search in PBEsol, and corrected for its size", "program": "VASP 6.6.1, with our DFT code for the band gap and the permittivities, and pydefect 0.10.1 for the correction"}, "notes": ["Charges from +1 to −1 were calculated, in a supercell of 48 atoms whose images lie 11.0 Å apart. There, at one mean-value k-point, away from Γ, VASP relaxed eleven defect structures with PBEsol, and then, with r²SCAN+rVV10, the best at each charge that the defect held. A relaxation stops, often at its first step in the second functional, once it is predicted to gain under 4 meV more in the first or 8 meV in the second, and that gain is counted. One that runs out of steps may have up to 50 meV left. The size correction (after Kumagai and Oba) uses a static permittivity of 11.3 to 11.8 by axis.", "Only the nearest neighbours are listed, so longer bonds may be left out.", "The remaining notes are on the crystal's structure and ground state.", "The gap in r²SCAN+rVV10 is typically 20 to 30% too narrow, by our tests."], "caution": "Some of these results are doubtful; see the notes after them.", "structure": {"cell": {"a": 5.979, "c": 11.294}, "sites": [["Mg", "2a", 0, 0, 0], ["Mg", "2c", 0, 0.5, 0.25], ["Sn", "2b", 0, 0, 0.5], ["Si", "2d", 0, 0.5, 0.75], ["As", "8g", 0.2297, 0.268, 0.8665]], "relaxed_in": "r²SCAN+rVV10", "starting_structure": "a calculated one from the Open Quantum Materials Database"}, "values": {"host_band_gap_eV": 1.89, "stable_charges": [1, 0, -1], "transition_levels": [{"charges": "+1/0", "above_valence_band_eV": 1.46, "below_conduction_band_eV": 0.43}, {"charges": "0/-1", "above_valence_band_eV": 1.8, "below_conduction_band_eV": 0.09}]}, "ground_state": {"method": "r²SCAN+rVV10", "program": "our DFT code", "energy_above_hull_meV_per_atom": 3, "magnetic_order": "none"}, "notes_on_the_results": {"notes": ["VASP then ran HSE06 on three of the defect's structures and on the perfect cell, with the atoms held. Those are the states that were stable in r²SCAN or might become so, and the hybrid hasn't tested any other charge. The valence-band top is the perfect cell's highest level, moved by r²SCAN's step from its k-point to the true top, and the gap of 1.9 eV is HSE06's by our DFT code. These values leave out spin–orbit coupling, which narrows the ground state's gap by 0.06 eV.", "As the Fermi level rises through the gap, the defect's charge goes from +1 to 0, then −1. (+1/0) lies 1.46 eV above the valence-band top and 0.43 eV below the conduction-band bottom. (0/−1) lies 1.80 eV above the valence-band top and 0.09 eV below the conduction-band bottom.", "Counting from the valence-band top, the study from r²SCAN+rVV10's energies, in the same gap, has (+1/0) at 1.30 eV; (0/−1) at 1.69 eV.", "At a charge of +1, it has 4 As at 2.62 Å, where Sn had 4 As at 2.61 Å. At a charge of 0, with one unpaired electron and 81% of the atoms' spin on four As and one Sb, it has 4 As at 2.69 Å, where Sn had 4 As at 2.61 Å. At a charge of −1, it has 4 As at 2.71 to 2.81 Å, where Sn had 4 As at 2.61 Å, and lies 0.3 Å off the site.", "The level (0/−1) lies so near the conduction-band bottom that the charge −1 may not be stable."], "on_the_method": {"known_error": "Twenty donors' levels were 0.13 eV from measured ones on average, but the eight deeper than 0.1 eV were 0.3 off and the worst 1.2."}}, "run_times": {"this_property": ["Our DFT code, r²SCAN single point, 2 runs (8 atoms): 8 s (4×4×4 k-mesh) and 13 s (200 k-points) on 4 vCPUs (AMD EPYC).", "Our DFT code, r²SCAN single point with band energies, 2 runs (8 atoms, 4×4×4 k-mesh): 10 s (bands at 18 k-points) and 19 s (bands at 62 k-points) on 4 vCPUs (AMD EPYC).", "Our DFT code, HSE06 single point with band energies (8 atoms, 4×4×4 k-mesh, bands at 3 k-points): 59 s on 16 vCPUs (AMD EPYC).", "Our DFT code, r²SCAN single point with band energies (8 atoms, 5×5×5 k-mesh, bands at 4 k-points): 9 s on 4 vCPUs (AMD EPYC).", "Our DFT code, r²SCAN DFPT Γ-point phonons, permittivity and Born charges with their ground state (8 atoms, 75 k-points, 7×7×7 k-mesh for the density and further k-points of its own for the field's response): 69 s on 16 vCPUs (AMD EPYC).", "pydefect, finite-size charge corrections, 18 runs: 2 to 3 s each on 4 vCPUs (AMD EPYC), summing to 38 s.", "Its runs, timed or not, include those on the perfect crystal, and the semilocal search for the defect's structures."]}}